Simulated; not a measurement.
{"material": "amorphous Ge₂₆As₂₀Se₅₄", "family": "chalcogenide glasses", "design": {"Ge": 26, "As": 20, "Sb": 0, "Si": 0, "Ga": 0, "chalcogens": {"Se": 100}}, "nominal_atomic_percent": {"Ge": 26, "As": 20, "Se": 54.0}, "method": "A learned potential (a NEP fitted to r²SCAN-D3) cooled 16 melts of about 400 atoms from 1400 K at 0.5 K/ps in LAMMPS. The melts were cooled under 0.1 GPa, which was then released. The densities and neighbours are the potential's, at 300 K, over the 16 that stayed amorphous. The mean coordination counts an atom's neighbours, which lie within 1.18 times the sum of the covalent radii. The neighbours are counted in the same way. The rest are means over small cells, which the potential quenched faster. r²SCAN-D3 in the DFT code relaxed the atoms without spin, in a cell whose volume the potential had set, and HSE06 was run on the result. A gap lies between a cell's highest filled and lowest empty levels at Γ. The gap without tail states leaves about four orbitals per hundred atoms out of each band. The formation energy is from the elements' crystals, with no correction. The quench is many orders of magnitude faster than any real melt's, and the glass has no hydrogen or pores, so a deposited film may be denser or lighter. This composition may crystallise or unmix when it is really melted. In tests r²SCAN-D3 lowered the potential's resting cells by 20 to 75 meV/atom, so the potential's structures are approximate.", "check_against_measurements": {"summary": "This method's density was compared with 44 bulk chalcogenide glasses. It was 5% low on average and 12% low at worst, and a change between any two was off by 4.4% (root mean square). Between like glasses of one series it did no better than keeping the volume of an atom constant. The error follows the composition, for a reason that is unchecked. Ge–As–Se glasses with at most 25% Ge and at least 60% Se were 6 to 10% too light and GeS₂ 12%, while selenides with 33 to 40% Ge were within 2%, glasses with Ga within about 3%, and tellurides 0 to 5% too light. The number density is the same quantity over the known mean mass, so it has the same errors. No deposited film was compared, and nor was any gap, formation energy or coordination number.", "properties": {"density": {"bar": "met", "least_change_taken_as_resolved": "13%"}, "number density": {"bar": "met", "least_change_taken_as_resolved": "13%"}}}, "density_g_per_cm3": {"mean": 4.251, "standard_error": 0.01}, "atoms_per_nm3": {"mean": 33.461, "standard_error": 0.076}, "mean_coordination": {"mean": 2.731, "standard_error": 0.004}, "formation_energy_ev_per_atom": {"mean": -0.102, "standard_error": 0.002}, "r2scan_gap_ev": {"mean": 0.832, "standard_error": 0.048}, "r2scan_gap_without_tail_states_ev": {"mean": 1.546, "standard_error": 0.036}, "hse06_gap_ev": {"mean": 1.2, "standard_error": 0.061}, "hse06_gap_without_tail_states_ev": {"mean": 2.022, "standard_error": 0.043}, "each_glass_density_g_per_cm3": [4.252, 4.221, 4.314, 4.282, 4.227, 4.233, 4.22, 4.284, 4.191, 4.207, 4.271, 4.334, 4.226, 4.259, 4.243, 4.255], "neighbours": {"As": {"As": {"number": 1.073, "distance_angstrom": 2.515}, "Ge": {"number": 0.579, "distance_angstrom": 2.496}, "Se": {"number": 1.363, "distance_angstrom": 2.435}}, "Ge": {"As": {"number": 0.445, "distance_angstrom": 2.496}, "Ge": {"number": 0.148, "distance_angstrom": 2.538}, "Se": {"number": 3.269, "distance_angstrom": 2.416}}, "Se": {"As": {"number": 0.505, "distance_angstrom": 2.435}, "Ge": {"number": 1.574, "distance_angstrom": 2.416}, "Se": {"number": 0.003, "distance_angstrom": 2.365}}}, "small_cells": {"asked": 6, "relaxed": 6, "with_hse06": 6, "whose_relaxation_ended_early": 0, "with_crystalline_order": 0}, "run_times": ["a learned potential's quench at 0.5 K/ps in LAMMPS, 4 melts to a run, 4 runs (400 atoms): 5,241 to 9,499 s each on 4 vCPUs (AMD EPYC).", "a learned potential's quench of 6 small cells in LAMMPS (80 atoms): 340 s on 4 vCPUs (AMD EPYC).", "r²SCAN-D3 relaxation, 6 runs (79 to 81 atoms): 134 to 1,219 s each on 16 vCPUs (Intel Xeon).", "r²SCAN-D3 single point, 6 runs (79 to 81 atoms): 11 to 30 s each on 16 vCPUs (AMD EPYC, Intel Xeon).", "HSE06 single point, 6 runs (79 to 81 atoms): 43 to 70 s each on 16 vCPUs (Intel Xeon)."]}